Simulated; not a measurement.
{"formula": "Ti2SbSe6", "space_group": "C2/m", "property": "plasma frequency and Fermi velocity", "method": {"name": "r²SCAN+rVV10", "program": "The DFT code and BoltzTraP2 26.3.1", "known_error": "In our tests on 28 metals, its plasma frequencies missed the measured ones by 13% in the median and were mostly too high, most of all in the magnets Fe and FeSn, at 1.7 and 2.6 times the measured."}, "notes": ["BoltzTraP2 interpolated the bands from 791 irreducible k-points. The sums over the Fermi surface are at 300 K, without spin–orbit coupling. The plasma frequency is Drude's, unscreened. All electrons are taken to have one mean free path λ, which isn't calculated. Correlations that make electrons heavier are left out."], "values": {"plasma_frequency_eV": 1.86, "rms_fermi_velocity_1e5_m_per_s": 3.7, "resistivity_times_mean_free_path_1e-16_ohm_m2": 55.3, "lowest_plasma_frequency_eV": 0.58, "highest_plasma_frequency_eV": 2.53, "resistivity_times_mean_free_path_along_best_axis_1e-16_ohm_m2": 31.9, "resistivity_times_mean_free_path_along_worst_axis_1e-16_ohm_m2": 450}, "structure": {"cell": {"a": 16.59, "b": 3.631, "c": 7.496, "beta": 104.73}, "sites": [["Ti", "4i", 0.326, 0, 0.6539], ["Sb", "2a", 0, 0, 0], ["Se", "4i", 0.1699, 0, 0.1014], ["Se", "4i", 0.17, 0, 0.5882], ["Se", "4i", 0.4891, 0, 0.7265]], "relaxed_in": "r²SCAN+rVV10", "starting_structure": "a calculated one from the Alexandria database"}, "ground_state": {"method": "r²SCAN+rVV10", "program": "dft", "energy_above_hull_meV_per_atom": 35, "magnetic_order": "none"}, "notes_on_the_results": {"notes": ["The plasma frequency is 2.53 eV at 24° from [101], 1.90 along b and 0.58 at 18° from [10−1], with a root mean square of 1.86. On their own k-mesh, these sums have 0.23 states per eV and atom at the Fermi level.", "The resistivity times λ is 31.9 × 10⁻¹⁶ Ω m² at 24° from [101], 48.4 along b and 450 at 18° from [10−1], with a harmonic mean of 55.3."]}, "run_times": {"this_property": ["r²SCAN+rVV10 single point with band energies, 5 runs (9 atoms, 240 k-points): from 13 s (bands at 112 k-points) to 27 s (bands at 791 k-points) on 16 vCPUs (AMD EPYC), summing to 88 s.", "BoltzTraP2, band interpolation and Boltzmann transport, 3 runs (9 atoms, 5 bands): from 2 s (262 irreducible k-points) to 6 s (791 irreducible k-points) on 4 vCPUs (AMD EPYC), summing to 11 s.", "Together these used 24 vCPU-minutes."]}}